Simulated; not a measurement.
{"formula": "Ba4Sc3O10", "space_group": "I4/mmm", "property": "magnetic ground state among collinear orders", "method": {"name": "r²SCAN", "program": "dft", "known_error": "On oxides and halides that come out as metals without a U in our tests, it told rightly whether a magnet has a net moment or is an antiferromagnet in 25 of 44, and gave moments to 32 of 38 that have no magnetic order. Its competing phases and elements may have used one too. Put on one zero, their energies agreed within 0.13 meV per atom in nine of ten, but about one magnetic run in fifty ended in another state."}, "notes": ["The moments are spins alone, and a site's is that within a sphere whose radius is about 0.4 of its atom's shortest bond.", "A label such as O1 counts that element's sites, in the structure's order.", "Without a U, r²SCAN can turn an insulating oxide or halide with moments into a metal.", "r²SCAN can give a metal moments that are too large, or that the real one lacks, and can choose the wrong order."], "caution": "Some of these results are doubtful; see the notes after them.", "values": {"magnetic_order": "ferromagnetic", "kind_of_order_is_decided_in_this_method": false, "net_moment_μB_per_formula_unit": 3.0, "magnetisation_T": 0.13, "site_moments_μB": {"O1": 0.31, "O2": 0.34, "O3": 0.31, "O4": 0.28}, "spin_polarisation_at_fermi_level_percent": -100, "whole_band_gap_of_the_insulating_spin_eV": 4.86, "list_of_orders": [{"order": "parallel spins", "energy_meV_per_magnetic_atom": 0}, {"order": "spins opposed in none of the O1–O1 pairs at 2.96 Å, none of the O1–O2 pairs at 2.96 Å, all of the O3–O3 pairs at 3.82 Å and all of the O4–O4 pairs at 6.65 Å", "energy_meV_per_magnetic_atom": 3.3}, {"order": "spins opposed in none of the O1–O1 pairs at 2.96 Å, half of the O1–O2 pairs at 2.96 Å, all of the O3–O3 pairs at 3.82 Å and all of the O4–O4 pairs at 6.65 Å", "energy_meV_per_magnetic_atom": 9.6}]}, "structure": {"cell": {"a": 4.181, "c": 29.993}, "sites": [["Ba", "4e", 0, 0, 0.2984], ["Ba", "4e", 0, 0, 0.4311], ["Sc", "2a", 0, 0, 0], ["Sc", "4e", 0, 0, 0.1392], ["O", "4c", 0, 0.5, 0], ["O", "4e", 0, 0, 0.0698], ["O", "4e", 0, 0, 0.2098], ["O", "8g", 0, 0.5, 0.1392]], "relaxed_in": "r²SCAN", "starting_structure": "a calculated one from the Alexandria database"}, "ground_state": {"method": "r²SCAN", "program": "dft", "energy_above_hull_meV_per_atom": 91}, "notes_on_the_results": {"notes": ["By their coarse meshes of k-points, the list's energies can be several meV off.", "The polarisation is averaged over about 0.1 eV, and is negative since it favours the minority spin.", "The magnetic order is undecided, since the lowest states are too close to rank with confidence. One of them has opposed spins and no net moment, and the values are for another.", "This is the lowest state found from 34 collinear starts. The list's distances and energies, per O, are from rougher runs with fewer k-points, on the structure relaxed from parallel spins. With the full k-points, and relaxed only where that promised a gain, the best other state lies 3.8 meV per O higher. The list leaves out further states, from +24 up.", "It is a half-metal, with its gap in the majority spin."]}}